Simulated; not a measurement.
{"formula": "Fr2Cu2Cl5", "space_group": "Imma", "property": "orbital make-up of the electronic states", "method": {"name": "r²SCAN+rVV10, with Löwdin's projections of the states", "program": "our DFT code", "known_error": "In our tests on 61 crystals, our DFT code and VASP agreed within 0.05 eV on a centre and 1 point on a share nine times in ten, but another choice of orbitals often changes a share by 10 to 60% of itself, and typically moves a centre by 0.1 eV, or by 0.3 for an early metal's d and 0.7 for a metal's p."}, "notes": ["Our DFT code projects the states on free atoms' orbitals, made orthogonal by Löwdin's method, and our own script averages over energy, so counts and shares are approximate.", "A shell's centre is the mean energy of the middle 80% of its filled states, over all its element's atoms, and its marks are the means around their 10% and 90% points. Its count includes its share of the bonds, so a formally empty shell has one too.", "Energies are from the Fermi level, and states are counted down to −12 eV, or −17 for Cl 3p. A shell may have gaps between its marks, so its centre is a mean and needn't be a level. Weight in a distant band can pull a mark far out, and the centre too.", "Densities of states are of both spins, and are converged to about 5%, except beside narrow peaks and in dips. Those at the Fermi level are averaged over about 0.1 eV, so beside a steep edge they take in its tail.", "The empty d shell of Fr isn't projected on, though those of Ca, Sr and Ba are. So the other atoms' figures take in part of that weight, and can read up to about a fifth higher than they would beside one of those three.", "The rest of the states lies in shells that aren't named, such as most elements' outer s, or in no orbital, as between the atoms. Most metals' empty p shells aren't projected on, so their neighbours' counts and shares take in part of that weight.", "The values leave out spin–orbit coupling.", "The remaining notes are on the crystal's structure and ground state.", "Nearly all the compounds of Fr from which the hull is built are copies of like elements' compounds, so a missing competing phase is likelier than usual.", "r²SCAN binds monovalent Cu in halides too weakly against divalent Cu and the metal, by 0.3 to 0.5 eV for each Cu atom in our tests against measurement. So it makes the real CuCl, CuBr and CuI unstable, and halides with less Cu too stable.", "Without a U, r²SCAN+rVV10 can turn an insulating oxide or halide with moments into a metal.", "r²SCAN+rVV10 can give a metal moments that are too large, or that the real one lacks, and can choose the wrong order."], "caution": "The crystal's structure or ground state is in some doubt; see the notes after the results.", "values": {"filled_shells": {"Cu 3d": {"electrons_per_atom": 9.6, "centre_eV": -1.72, "lower_mark_eV": -3.8, "upper_mark_eV": -0.9}, "Cl 3p": {"electrons_per_atom": 5.6, "centre_eV": -3.04, "lower_mark_eV": -5.1, "upper_mark_eV": -1.4}}, "states_at_the_fermi_level_per_eV_per_atom": 0.26, "mean_states_per_eV_per_atom_in_ranges_from_the_fermi_level": {"−1.5 to 0 eV": 1.07, "−0.3 to 0 eV": 0.23, "0 to 0.3 eV": 0.29, "0 to 1.5 eV": 0.074}, "shares_at_the_fermi_level_percent": {"Cu 3d": 60, "Cl 3p": 36, "the rest": 4}, "states_at_the_fermi_level_per_eV_per_atom_of_its_element": {"Cu 3d": 0.68, "Cl 3p": 0.17}}, "structure": {"cell": {"a": 6.976, "b": 21.104, "c": 6.934}, "sites": [["Fr", "8h", 0, 0.1218, 0.4701], ["Cu", "4a", 0, 0, 0], ["Cu", "4e", 0, 0.25, 0.0272], ["Cl", "4c", 0.25, 0.25, 0.25], ["Cl", "8g", 0.25, 0.503, 0.25], ["Cl", "8h", 0, 0.1485, 0.9523]], "relaxed_in": "r²SCAN+rVV10", "starting_structure": "a guess, made by putting other elements into another crystal's structure, with its cell estimated from like compounds, by learned potentials and a fit to DFT's volumes"}, "ground_state": {"method": "r²SCAN+rVV10", "program": "our DFT code", "energy_above_hull_meV_per_atom": 37, "magnetic_order": "ferromagnetic", "kind_of_order_is_decided_in_this_method": false}, "notes_on_the_results": {"notes": ["Within 1.5 eV of the Fermi level the density of states, per eV and atom and averaged over about 0.1 eV, is highest (2.55) at −1.45 eV. It stays above half of that from −1.68 to −0.98 eV, which reaches beyond those 1.5 eV. Within 1.5 eV of the Fermi level it is lowest (0.000) at +1.35 eV.", "The remaining notes are on the crystal's structure and ground state.", "The magnetic order is undecided, since the lowest states are too close to rank with confidence."]}, "run_times": {"this_property": ["Our DFT code, r²SCAN+rVV10 single point with density of states, 2 runs (18 atoms, 10×10×10 k-mesh for the density of states, spin-polarised): 6.9 min (6×6×6 k-mesh) and 10 min (8×8×8 k-mesh) on 16 vCPUs (Intel Xeon)."]}}